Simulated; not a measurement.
{"formula": "La2Au5Si3", "space_group": "Ibam", "property": "relaxed structure and formation energy", "method": {"name": "r²SCAN", "program": "our DFT code", "known_error": "On alloys and other crystals with few anions or none in our tests, it missed measured formation enthalpies by 0.05 eV per atom and volumes by 1.5% on average. Its competing phases and elements may have used any of our builds. Put on one zero, their energies agreed within 0.13 meV per atom in nine of ten, but about one magnetic run in fifty ended in another state."}, "notes": ["A learned potential took the relaxation's first steps, and DFT finished it. No distortion of lower symmetry was looked for, except any that an order of spins or orbitals brings, so the crystal may be unstable against one.", "The values with spin–orbit coupling rest on a further run, with no atom moved. All the others leave it out. In our tests on six compounds, our DFT code and VASP differed by 0.01 eV per atom on average in the coupling's effect on the formation energy.", "The hull is built from a list of measured and predicted phases of these elements, in the same method. Most of those were relaxed by a learned potential and then loosely by DFT, which in a few left the potential's cell as it was.", "In our tests the cohesive energies of 22 transition metals missed by 0.4 eV per atom on average, and a compound carries its elements' errors in proportion.", "The states at the Fermi level are averaged over about 0.1 eV.", "A label such as Au1 counts that element's sites, in the structure's order.", "The formation energy is relative to double hcp La, fcc Au and diamond Si.", "Our list of phases has no other structure of this formula, so none was compared."], "structure": {"cell": {"a": 10.16, "b": 12.805, "c": 6.247}, "sites": [["La", "8j", 0.2416, 0.3713, 0], ["Au", "4a", 0, 0, 0.25], ["Au", "8g", 0, 0.2309, 0.25], ["Au", "8j", 0.1263, 0.6145, 0], ["Si", "4b", 0.5, 0, 0.25], ["Si", "8j", 0.1352, 0.1204, 0]], "relaxed_in": "r²SCAN", "before_relaxation": {"source": "a calculated one from the Alexandria database", "space_group": "Ibam", "cell": {"a": 10.196, "b": 12.868, "c": 6.295}, "sites": [["La", "8j", 0.2414, 0.3718, 0], ["Au", "4a", 0, 0, 0.25], ["Au", "8g", 0, 0.2311, 0.25], ["Au", "8j", 0.1262, 0.6144, 0], ["Si", "4b", 0.5, 0, 0.25], ["Si", "8j", 0.1357, 0.1204, 0]]}}, "values": {"formation_energy_eV_per_atom": -0.684, "energy_above_hull_meV_per_atom": 4, "cohesive_energy_eV_per_atom": 4.58, "band_gap_eV": 0.0, "states_at_fermi_level_per_eV_per_atom": 0.42, "unenhanced_sommerfeld_coefficient_mJ_per_K2_per_mol_of_atoms": 0.99, "density_g_per_cm3": 11.01, "volume_Å3_per_atom": 20.32, "magnetic_order": "none", "formation_energy_with_spin_orbit_eV_per_atom": -0.714, "band_gap_with_spin_orbit_eV": 0.0, "states_at_fermi_level_with_spin_orbit_per_eV_per_atom": 0.42, "dimensions_of_bonding": 3, "is_polar": false, "nearest_neighbours_Å": {"Au–Si": 2.42, "La–Au": 3.32}, "neighbours": {"La": "10 Au at 3.32 to 3.55 Å and 6 Si at 3.34 to 3.43 Å [1 more Si at 4.00 Å]", "Au1": "4 Si at 2.59 Å, 4 Au (2 at 2.96 and 2 at 3.12 Å) and 4 La at 3.47 Å", "Au2": "2 Si at 2.52 Å (112° apart), 5 Au (2 at 2.83, 1 at 2.96 and 2 at 3.12 Å) and 4 La (2 at 3.32 and 2 at 3.42 Å)", "Au3": "3 Si (1 at 2.42 and 2 at 2.50 Å), 2 Au at 2.83 Å and 4 La (1 at 3.33, 2 at 3.34 and 1 at 3.55 Å)", "Si1": "4 Au at 2.50 Å, 2 Si at 3.12 Å and 4 La at 3.34 Å", "Si2": "5 Au (1 at 2.42, 2 at 2.52 and 2 at 2.59 Å) and 4 La (2 at 3.37, 1 at 3.39 and 1 at 3.43 Å) [1 more La at 4.00 Å]"}, "lowest_mixture_of_other_formulas": [{"formula": "LaAu2Si2", "space_group": "I4/mmm", "share_of_atoms": 0.636, "formation_energy_eV_per_atom": -0.693, "structure_is_from": "the Materials Project"}, {"formula": "La14Au51", "space_group": "P-6", "share_of_atoms": 0.197, "formation_energy_eV_per_atom": -0.712, "structure_is_from": "the Materials Project"}, {"formula": "La2Au6Si3", "space_group": "P-62m", "share_of_atoms": 0.167, "formation_energy_eV_per_atom": -0.641, "structure_is_from": "Alexandria"}], "energy_above_that_mixture_meV_per_atom": 4}, "notes_on_the_results": {"notes": ["The relaxed crystal is itself among the listed phases, one from Alexandria.", "No lower state came from starting with parallel or opposed spins."]}, "run_times": {"relaxation_and_ground_state": ["The learned potential PET-MAD, first guess at the structure, which DFT may not use (20 atoms): 10 s on 4 vCPUs (AMD EPYC).", "Our DFT code, r²SCAN single point, 2 runs (20 atoms): 15 s (96 k-points, light settings) and 17 s (24 k-points, spin-polarised) on 4 vCPUs (AMD EPYC).", "Our DFT code, r²SCAN single point, 9 runs: from 14 s (20 atoms, 96 k-points, spin-polarised, light settings) to 31 s (40 atoms, 48 k-points, spin-polarised, light settings) on 16 vCPUs (AMD EPYC), summing to 2.9 min.", "Our DFT code, r²SCAN relaxation, 2 runs (20 atoms): 28 s (96 k-points, 5 steps) and 28 s (256 k-points, 4 steps) on 16 vCPUs (AMD EPYC).", "Our DFT code, r²SCAN single point with band energies (20 atoms, 135 k-points, bands at 122 k-points): 39 s on 16 vCPUs (AMD EPYC).", "Our DFT code, r²SCAN single point with density of states (20 atoms, 45 k-points, 360-point k-mesh for the density of states): 16 s on 16 vCPUs (AMD EPYC).", "Our DFT code, r²SCAN+SOC single point with density of states (20 atoms, 45 k-points, 360-point k-mesh for the density of states): 50 s on 16 vCPUs (AMD EPYC).", "Together these used 92 vCPU-minutes."]}}